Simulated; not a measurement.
{"formula": "Zr6AgO", "space_group": "P-1", "property": "electric field gradients and quadrupole couplings", "method": {"name": "r²SCAN", "program": "dft", "known_error": "In our tests on 74 crystals, 83 quadrupole couplings of various elements lay typically 10% from the measured ones, and within 25% four times in five, though small ones can be far off."}, "notes": ["The gradients are for atoms at rest. Vzz is the tensor's principal value of largest size. A coupling is the size of eQVzz/h, for the isotope's tabulated quadrupole moment Q (Stone, IAEA, INDC(NDS)-0833, 2021). A site's number counts its element's sites in the structure's order."], "caution": "Some of these results are doubtful; see the notes after them.", "structure": {"cell": {"a": 5.105, "b": 5.803, "c": 5.933, "alpha": 98.6, "beta": 112.98, "gamma": 89.57}, "sites": [["Zr", "2i", 0.0939, 0.6228, 0.2534], ["Zr", "2i", 0.2757, 0.1719, 0.5264], ["Zr", "2i", 0.4328, 0.7067, 0.8468], ["Ag", "1a", 0, 0, 0], ["O", "1h", 0.5, 0.5, 0.5]], "relaxed_in": "r²SCAN", "starting_structure": "a calculated one from the Alexandria database"}, "values": {"sites": {"Zr1": {"Vzz_1e21_V_per_m2": 7.48, "asymmetry": 0.76, "isotope": "91Zr", "quadrupole_coupling_size_MHz": 31.8, "highest_NQR_line_MHz": 8.76}, "Zr2": {"Vzz_1e21_V_per_m2": 8.61, "asymmetry": 0.64, "isotope": "91Zr", "quadrupole_coupling_size_MHz": 36.6, "highest_NQR_line_MHz": 10.3}, "Zr3": {"Vzz_1e21_V_per_m2": 4.44, "asymmetry": 0.77, "isotope": "91Zr", "quadrupole_coupling_size_MHz": 18.9, "highest_NQR_line_MHz": 5.19}, "Ag": {"Vzz_1e21_V_per_m2": 5.91, "asymmetry": 0.27}, "O": {"Vzz_1e21_V_per_m2": 1.43, "asymmetry": 0.93, "Vzz_axis": "at 83° to its shortest bond (to Zr)", "isotope": "17O", "quadrupole_coupling_size_MHz": 0.886, "highest_NQR_line_MHz": 0.237}}}, "ground_state": {"method": "r²SCAN", "program": "dft", "energy_above_hull_meV_per_atom": 109, "magnetic_order": "none"}, "notes_on_the_results": {"notes": ["By Löwdin's projections, O's p orbital along the axis of Vzz holds 1.64 electrons, and the two across it 1.65 each on average. These counts move charge from anions to cations, so they compare only between sites with like neighbours, and to about 0.03 electron. In our tests an imbalance of under 0.2 electron followed the gradient poorly.", "At Zr1, Zr2, Zr3 and Ag, a coarser mesh of k-points may change the gradient by up to a quarter, or by 0.04 × 10²¹ V/m² where it is small.", "Where the asymmetry is near 1, Vzz's sign and axis say little."]}, "run_times": {"this_property": ["r²SCAN single point with electric field gradients, 2 runs (8 atoms): 40 s (1,320 k-points) and 57 s (2,548 k-points) on 16 vCPUs (Intel Xeon).", "r²SCAN single point (8 atoms, 630 k-points): 27 s on 16 vCPUs (Intel Xeon).", "Together these used 33 vCPU-minutes."]}}